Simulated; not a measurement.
{"formula": "Y2Zn2Sn", "space_group": "Cmmm", "property": "electric field gradients and quadrupole couplings", "method": {"name": "r²SCAN", "program": "dft", "known_error": "In our tests on 74 crystals, 83 quadrupole couplings of various elements lay typically 10% from the measured ones, and within 25% four times in five, though small ones can be far off."}, "notes": ["The gradients are for atoms at rest. Vzz is the tensor's principal value of largest size. A coupling is the size of eQVzz/h, for the isotope's tabulated quadrupole moment Q (Stone, IAEA, INDC(NDS)-0833, 2021).", "Spin–orbit coupling is left out, which can move the gradients at and beside Sn. In our tests it moved some heavy elements' by next to nothing, and Bi's in Bi₂Se₃ by over half."], "caution": "Some of these results are doubtful; see the notes after them.", "values": {"sites": {"Y": {"Vzz_1e21_V_per_m2": -0.82, "asymmetry": 0.28}, "Zn": {"Vzz_1e21_V_per_m2": -4.58, "asymmetry": 0.41, "Vzz_axis": "along a", "isotope": "67Zn", "quadrupole_coupling_size_MHz": 13.5, "highest_NQR_line_MHz": 3.93}, "Sn": {"Vzz_1e21_V_per_m2": -14.2, "asymmetry": 0.69}}}, "structure": {"cell": {"a": 4.403, "b": 13.856, "c": 3.661}, "sites": [["Y", "4i", 0, 0.126, 0], ["Zn", "4j", 0, 0.2956, 0.5], ["Sn", "2c", 0.5, 0, 0.5]], "relaxed_in": "r²SCAN", "starting_structure": "a calculated one from the Alexandria database"}, "ground_state": {"method": "r²SCAN", "program": "dft", "energy_above_hull_meV_per_atom": 59, "magnetic_order": "none"}, "notes_on_the_results": {"notes": ["At Y and Sn, a coarser mesh of k-points may change the gradient by up to a quarter, or by 0.04 × 10²¹ V/m² where it is small."]}, "run_times": {"this_property": ["r²SCAN single point with electric field gradients (5 atoms, 3,528 k-points): 15 s on 16 vCPUs (AMD EPYC).", "r²SCAN single point with electric field gradients (5 atoms, 1,728 k-points): 29 s on 4 vCPUs (AMD EPYC).", "Together these used 5.9 vCPU-minutes."]}}